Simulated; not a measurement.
{"formula": "Nb5Rh6Pd", "space_group": "Immm", "property": "orbital make-up of the electronic states", "method": {"name": "r²SCAN, with Löwdin's projections of the states", "program": "our DFT code", "known_error": "In our tests on 61 crystals, our DFT code and VASP agreed within 0.05 eV on a centre and 1 point on a share nine times in ten, but another choice of orbitals often changes a share by 10 to 60% of itself, and typically moves a centre by 0.1 eV, or by 0.3 for an early metal's d and 0.7 for a metal's p."}, "notes": ["Our DFT code projects the states on free atoms' orbitals, made orthogonal by Löwdin's method, and our own script averages over energy, so counts and shares are approximate.", "A shell's centre is the mean energy of the middle 80% of its filled states, over all its element's atoms, and its marks are the means around their 10% and 90% points. Its count includes its share of the bonds, so a formally empty shell has one too.", "Energies are from the Fermi level, and states are counted down to −12 eV, or −17 for Nb 4d. A shell may have gaps between its marks, so its centre is a mean and needn't be a level. Weight in a distant band can pull a mark far out, and the centre too.", "Densities of states are of both spins, and are converged to about 5%, except beside narrow peaks and in dips. Those at the Fermi level are averaged over about 0.1 eV, so beside a steep edge they take in its tail.", "The rest of the states lies in shells that aren't named, such as most elements' outer s, or in no orbital, as between the atoms. Most metals' empty p shells aren't projected on, so their neighbours' counts and shares take in part of that weight."], "structure": {"cell": {"a": 4.014, "b": 7.64, "c": 12.022}, "sites": [["Nb", "2a", 0, 0, 0], ["Nb", "4i", 0, 0, 0.3353], ["Nb", "4j", 0.5, 0, 0.1578], ["Rh", "4h", 0, 0.2463, 0.5], ["Rh", "8l", 0, 0.2535, 0.1674], ["Pd", "2d", 0.5, 0, 0.5]], "relaxed_in": "r²SCAN", "starting_structure": "a calculated one from the Alexandria database"}, "values": {"filled_shells": {"Nb 4d": {"electrons_per_atom": 4.1, "centre_eV": -2.61, "lower_mark_eV": -4.9, "upper_mark_eV": -0.4}, "Rh 4d": {"electrons_per_atom": 8.2, "centre_eV": -2.94, "lower_mark_eV": -4.8, "upper_mark_eV": -1.1}, "Pd 4d": {"electrons_per_atom": 9.1, "centre_eV": -3.62, "lower_mark_eV": -5.2, "upper_mark_eV": -1.4}}, "states_at_the_fermi_level_per_eV_per_atom": 0.89, "mean_states_per_eV_per_atom_in_ranges_from_the_fermi_level": {"−1.5 to 0 eV": 1.0, "−0.3 to 0 eV": 0.81, "0 to 0.3 eV": 0.69, "0 to 1.5 eV": 0.76}, "shares_at_the_fermi_level_percent": {"Nb 4d": 49, "Rh 4d": 34, "Pd 4d": 6, "the rest": 11}, "states_at_the_fermi_level_per_eV_per_atom_of_its_element": {"Nb 4d": 1.03, "Rh 4d": 0.61, "Pd 4d": 0.65}}, "ground_state": {"method": "r²SCAN", "program": "our DFT code", "energy_above_hull_meV_per_atom": 39, "magnetic_order": "none"}, "notes_on_the_results": {"notes": ["Within 1.5 eV of the Fermi level the density of states, per eV and atom and averaged over about 0.1 eV, is highest (1.27) at −1.40 eV. Within 1.5 eV of the Fermi level it is lowest (0.59) at +1.00 eV."]}, "run_times": {"this_property": ["Our DFT code, r²SCAN single point with density of states (12 atoms, 10×10×10 k-mesh, 19×19×19 k-mesh for the density of states): 2.3 min on 16 vCPUs (Intel Xeon)."]}}